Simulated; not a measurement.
{"formula": "UAu2In", "space_group": "Fm-3m", "property": "surface energy and work function", "of": {"face": "(1 0 0)", "termination": "half a plane of Au, with UIn at 1.80 Å beneath it as cut"}, "method": {"name": "r²SCAN on a slab", "program": "dft", "known_error": "In our r²SCAN tests on four faces of Fe and Ni, work functions were 0.25 to 1.0 eV too low, and Fe's mean surface energy matched measurement; other magnets' are untested."}, "notes": ["The slab was started in the crystal's magnetic order, and no other was tried at the face.", "Its f electrons can settle in other orbitals than the crystal's, which isn't checked directly. In our tests that moved a metal's surface energy by about 0.1 J/m², and made an oxide's far too high.", "The surface stress is rough: in our test on one face of a metal, it went from 0.8 to 1.9 N/m with the mesh and the thickness.", "The moments are sizes, for each element's outermost atoms, however deep those lie. Each is within a sphere whose radius is about 0.4 of its atom's shortest bond, so a change in that bond at the face changes the value by that alone.", "The cut leaves half of one plane on each side, and a face that ends in a whole plane can have very different values.", "The cut breaks 24.6 Au–Au (3.50 to 3.59 Å), 16.4 Au–In (3.05 Å), 16.4 U–Au (3.05 Å) and 8.2 U–In (3.59 Å) bonds per nm², for the two new faces together.", "The slab is bare and stoichiometric. A learned potential (PET-OMat) chose its cut and starting positions, from which r²SCAN relaxed it. A reconstruction may have been missed, and no other thickness was tried.", "The values leave out spin–orbit coupling.", "The remaining notes are on the crystal's structure and ground state.", "A partly filled 5f shell has several states in r²SCAN, and a calculation can end in one that is up to 0.1 eV per atom above the lowest, with another gap and another ranking of the magnetic orders. In our tests, r²SCAN's volumes for metals with moments on uranium ran from 4% too small to 7% too large.", "DFT can miss strong correlation in the 5f bands of uranium, so the real states at the Fermi level may be quite different.", "r²SCAN can give a metal moments that are too large, or that the real one lacks, and can choose the wrong order."], "caution": "Some of these results are doubtful; see the notes after them.", "structure": {"cell": {"a": 7.054}, "sites": [["U", "4a", 0, 0, 0], ["Au", "8c", 0.25, 0.25, 0.25], ["In", "4b", 0.5, 0.5, 0.5]], "relaxed_in": "r²SCAN", "starting_structure": "a measured one from the Crystallography Open Database", "slab": {"atoms": 16, "thickness_A": 14.4, "surface_cell": {"a": 4.94, "b": 4.94, "gamma": 90.0}}}, "values": {"surface_energy_J_per_m2": 1.26, "work_function_eV": 4.14, "tensile_surface_stress_averaged_over_directions_N_per_m": 0.2, "outer_atoms_move_out_from_slab_middle_A": {"Au": -0.24}, "moment_within_spheres_of_topmost_atoms_μB": {"U": 2.59}, "their_moment_within_spheres_in_the_crystal_μB": {"U": 2.48}}, "ground_state": {"method": "r²SCAN", "program": "dft", "energy_above_hull_meV_per_atom": 0, "magnetic_order": "antiferromagnetic"}, "notes_on_the_results": {"notes": ["Those differ slightly, which adds to the error of any difference between the runs, and can by itself fail a check.", "Another cut of this face gives 1.33 J/m², as the mean of its two sides.", "The remaining notes are on the crystal's structure and ground state.", "The ground state's moments on uranium are the spins alone, without the orbital moments that spin–orbit coupling brings. The real moments on uranium, and their order, may be quite different, and in many such metals they vanish.", "In its magnetic order, a distortion strains the crystal by up to 1.8%, which is averaged out in the structure that is given.", "Spin–orbit coupling takes the ground state's density of states at the Fermi level from 0.58 to 0.69 per eV per atom."]}, "run_times": {"this_property": ["The learned potential PET-OMat, first guess at the structure, which DFT may not use (8 atoms): 9 s on 4 vCPUs (AMD EPYC).", "The learned potential PET-OMat, screening and relaxations of candidate slabs, 3 runs (at most 96 atoms): from 36 s (1 face) to 84 s (8 faces) on 16 vCPUs, summing to 2.6 min.", "r²SCAN relaxation in a fixed cell, 3 runs (spin-polarised, cell with vacuum, 4 steps): from 5.2 min (16 atoms, 64 k-points) to 22 min (24 atoms, 40 k-points) on 16 vCPUs (AMD EPYC), summing to 47 min.", "r²SCAN single point, 5 runs (spin-polarised): from 36 s (8 atoms, 1,232 k-points) to 5.0 min (24 atoms, 77 k-points, cell with vacuum) on 16 vCPUs (AMD EPYC), summing to 12 min.", "r²SCAN single point, 3 runs (spin-polarised): from 41 s (8 atoms, 1,210 k-points) to 27 min (24 atoms, 77 k-points, cell with vacuum) on 16 vCPUs (AMD EPYC), summing to 30 min.", "r²SCAN relaxation in a fixed cell, 2 runs (spin-polarised, cell with vacuum, 5 steps): 66 s (16 atoms, 64 k-points) and 6.9 min (24 atoms, 40 k-points) on 16 vCPUs (AMD EPYC).", "Together these used 27 vCPU-hours.", "These runs were for 5 cuts of its faces together."]}}